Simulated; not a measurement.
{"formula": "Rb2Ag2ZrSeS3", "space_group": "P1", "property": "orbital make-up of the electronic states", "method": {"name": "r²SCAN+rVV10, with Löwdin's projections of the states", "program": "our DFT code", "known_error": "In our tests on 61 crystals, our DFT code and VASP agreed within 0.05 eV on a centre and 1 point on a share nine times in ten, but another choice of orbitals often changes a share by 10 to 60% of itself, and typically moves a centre by 0.1 eV, or by 0.3 for an early metal's d and 0.7 for a metal's p."}, "notes": ["Our DFT code projects the states on free atoms' orbitals, made orthogonal by Löwdin's method, and our own script averages over energy, so counts and shares are approximate.", "A shell's centre is the mean energy of the middle 80% of its filled states, over all its element's atoms, and its marks are the means around their 10% and 90% points. Its count includes its share of the bonds, so a formally empty shell has one too.", "Energies are from the valence-band top, and states are counted down to −12 eV, or −17 for Rb 4p, Zr 4d, Se 4p and S 3p. A shell may have gaps between its marks, so its centre is a mean and needn't be a level. Weight in a distant band can pull a mark far out, and the centre too.", "The shares of the highest filled and the lowest empty state are means over any states that are degenerate with them. Those within 0.3 eV can differ, since a flatter band nearby can outweigh that state.", "These states are calculated without spin–orbit coupling, which would split Rb 4p and Se 4p.", "The remaining notes are on the crystal's structure and ground state.", "r²SCAN+rVV10 puts Cu's and Ag's filled d levels too high, so such a compound's gap is typically 0.6 to 1.1 eV too narrow, and can close."], "caution": "Some of these results are doubtful; see the notes after them.", "structure": {"cell": {"a": 6.058, "b": 6.074, "c": 7.381, "alpha": 65.92, "beta": 89.3, "gamma": 89.38}, "sites": [["Rb", "1a", 0, 0, 0], ["Rb", "1a", 0.4627, 0.5053, 0.0013], ["Ag", "1a", 0.2332, 0.4906, 0.5097], ["Ag", "1a", 0.7471, 1.0002, 0.5107], ["Zr", "1a", 0.7346, 0.5005, 0.5076], ["Se", "1a", 0.4952, 0.8548, 0.285], ["S", "1a", 0.5081, 0.1665, 0.7199], ["S", "1a", 0.9596, 0.617, 0.7233], ["S", "1a", 0.9651, 0.3786, 0.2937]], "relaxed_in": "r²SCAN+rVV10", "starting_structure": "a calculated one from the Open Quantum Materials Database"}, "values": {"filled_shells": {"Rb 4p": {"electrons_per_atom": 6.0, "centre_eV": -10.79, "lower_mark_eV": -10.9, "upper_mark_eV": -10.7}, "Ag 4d": {"electrons_per_atom": 9.8, "centre_eV": -3.46, "lower_mark_eV": -4.4, "upper_mark_eV": -1.4}, "Zr 4d": {"electrons_per_atom": 2.9, "centre_eV": null, "lower_mark_eV": null, "upper_mark_eV": -1.2}, "Se 4p": {"electrons_per_atom": 4.8, "centre_eV": -1.91, "lower_mark_eV": -4.0, "upper_mark_eV": -0.4}, "S 3p": {"electrons_per_atom": 4.9, "centre_eV": -2.27, "lower_mark_eV": -4.3, "upper_mark_eV": -0.5}}, "shares_within_0.3_eV_of_the_valence_band_top_percent": {"S 3p": 50, "Se 4p": 26, "Ag 4d": 20, "Zr 4d": 2, "the rest": 3}, "shares_within_0.3_eV_of_the_conduction_band_bottom_percent": {"Zr 4d": 19, "S 3p": 8, "Se 4p": 3, "Ag 4d": 1, "the rest": 69}, "shares_of_the_highest_filled_state_percent": {"S 3p": 49, "Se 4p": 25, "Ag 4d": 24, "the rest": 2}, "shares_of_the_lowest_empty_state_percent": {"S 3p": 5, "Se 4p": 2, "Zr 4d": 1, "the rest": 91}}, "ground_state": {"method": "r²SCAN+rVV10", "program": "our DFT code", "energy_above_hull_meV_per_atom": 39, "magnetic_order": "none"}, "notes_on_the_results": {"notes": ["Part of Zr 4d lies far down, among the s bands, which pull its lower mark down to −8.6 eV, and can pull its centre too, which comes out at −2.61 eV, so neither is given as a value.", "The highest energy at which Rb 4p holds most of the states is −10.69 eV, and the next band begins 5.95 eV above that.", "The rest of the states lies in shells that aren't named, such as most elements' outer s, or in no orbital, as between the atoms. At the conduction-band bottom it is so large that the named shells are a poor description. Most metals' empty p shells aren't projected on, so their neighbours' counts and shares take in part of that weight."]}, "run_times": {"this_property": ["Our DFT code, r²SCAN+rVV10 single point with density of states (9 atoms, 80 k-points, 810-point k-mesh for the density of states): 88 s on 16 vCPUs (Intel Xeon)."]}}